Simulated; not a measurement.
{"formula": "YbGa4", "space_group": "I4/mmm", "property": "Bader charges", "method": {"name": "r²SCAN, with Bader's analysis of the density", "program": "our DFT code", "known_error": "In our tests on over 100 crystals, our DFT code's and VASP's mean charges of an element differed by 0.01 e in the median, and by about 0.3 e at most, in perchlorates, where our DFT code's match a calculation with all the electrons."}, "notes": ["Sites are numbered by element in the order of the structure's list, and are given only where an element's atoms differ by 0.05 e or more.", "A Bader charge is not an oxidation state: in a salt it's usually smaller, and in an alloy it also counts how the atoms share the space.", "Our own script averages the atoms' charges, and gives any maximum of the density on a bond between two like atoms of a non-metal or metalloid to those atoms.", "Electrons between the atoms, as in an electride, count as an atom's unless the density has a maximum there.", "The values leave out spin–orbit coupling.", "The remaining notes are on the crystal's structure and ground state.", "r²SCAN binds trivalent Yb too weakly, by about 0.6 eV for each Yb atom beyond its usual error, and divalent YbCl₂ by 0.4, in our tests against measurement. It also puts Yb's filled 4f levels too high, which narrows the gap of a compound of divalent Yb or closes it."], "structure": {"cell": {"a": 4.287, "c": 10.53}, "sites": [["Yb", "2a", 0, 0, 0], ["Ga", "4d", 0, 0.5, 0.25], ["Ga", "4e", 0, 0, 0.3852]], "relaxed_in": "r²SCAN", "starting_structure": "a calculated one from the Materials Project"}, "values": {"mean_charges_e": {"Yb": 1.4, "Ga": -0.35}, "charges_of_unlike_sites_e": {"Ga1": -0.23, "Ga2": -0.47}, "mean_basin_volumes_Å3": {"Yb": 17.9, "Ga": 19.7}}, "ground_state": {"method": "r²SCAN", "program": "our DFT code", "energy_above_hull_meV_per_atom": 0, "magnetic_order": "none"}, "notes_on_the_results": {"notes": ["The remaining notes are on the crystal's structure and ground state.", "Spin–orbit coupling takes the ground state's density of states at the Fermi level from 0.26 to 0.41 per eV per atom."]}, "run_times": {"this_property": ["Our DFT code, r²SCAN single point with Bader charges (5 atoms, 864 k-points): 21 s on 4 vCPUs (AMD EPYC)."]}}